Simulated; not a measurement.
{"formula": "Ti2AlSn", "space_group": "P4/mmm", "property": "Bader charges", "method": {"name": "r²SCAN, with Bader's analysis of the density", "program": "our DFT code", "known_error": "In our tests on over 100 crystals, our DFT code's and VASP's mean charges of an element differed by 0.01 e in the median, and by about 0.3 e at most, in perchlorates, where our DFT code's match a calculation with all the electrons."}, "notes": ["A Bader charge is not an oxidation state: in a salt it's usually smaller, and in an alloy it also counts how the atoms share the space.", "Our own script averages the atoms' charges, and gives any maximum of the density on a bond between two like atoms of a non-metal or metalloid to those atoms.", "Electrons between the atoms, as in an electride, count as an atom's unless the density has a maximum there.", "The values leave out spin–orbit coupling."], "caution": "The crystal's structure or ground state is in some doubt; see the notes after the results.", "structure": {"cell": {"a": 4.098, "c": 4.166}, "sites": [["Ti", "2e", 0, 0.5, 0.5], ["Al", "1a", 0, 0, 0], ["Sn", "1c", 0.5, 0.5, 0]], "relaxed_in": "r²SCAN", "starting_structure": "a calculated one from the Alexandria database"}, "values": {"mean_charges_e": {"Ti": 0.81, "Al": -0.06, "Sn": -1.56}, "mean_basin_volumes_Å3": {"Ti": 13.2, "Al": 16.6, "Sn": 27.1}}, "ground_state": {"method": "r²SCAN", "program": "our DFT code", "energy_above_hull_meV_per_atom": 75, "magnetic_order": "antiferromagnetic", "kind_of_order_is_decided_in_this_method": false}, "notes_on_the_results": {"notes": ["The remaining notes are on the crystal's structure and ground state.", "The magnetic order is undecided, since the lowest states are too close to rank with confidence. Only some starts reach its moments, and DFT often gives such a metal moments that the real one lacks, so this one's may not be real."]}, "run_times": {"this_property": ["Our DFT code, r²SCAN single point with Bader charges (8 atoms, 1,568 k-points, spin-polarised): 32 s on 16 vCPUs (Intel Xeon)."]}}